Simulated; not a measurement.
{"formula": "Sr2Cu3", "space_group": "P-3m1", "property": "electric field gradients and quadrupole couplings", "method": {"name": "r²SCAN+rVV10", "program": "dft", "known_error": "In our tests on 74 crystals, 83 quadrupole couplings of various elements lay typically 10% from the measured ones, and within 25% four times in five, though small ones can be far off."}, "notes": ["The gradients are for atoms at rest. Vzz is the tensor's principal value of largest size. A coupling is the size of eQVzz/h, for the isotope's tabulated quadrupole moment Q (Stone, IAEA, INDC(NDS)-0833, 2021). A site's number counts its element's sites in the structure's order."], "caution": "Some of these results are doubtful; see the notes after them.", "structure": {"cell": {"a": 4.187, "c": 8.711}, "sites": [["Sr", "2d", "1/3", "2/3", 0.2888], ["Cu", "1a", 0, 0, 0], ["Cu", "2d", "1/3", "2/3", 0.9529]], "relaxed_in": "r²SCAN+rVV10", "starting_structure": "a calculated one from the Open Quantum Materials Database"}, "values": {"sites": {"Sr": {"Vzz_1e21_V_per_m2": -4.13, "asymmetry": 0.0, "isotope": "87Sr", "quadrupole_coupling_size_MHz": 30.5, "highest_NQR_line_MHz": 5.08}, "Cu1": {"Vzz_1e21_V_per_m2": 4.62, "asymmetry": 0.0, "Vzz_axis": "along c", "isotope": "63Cu", "quadrupole_coupling_size_MHz": 24.6, "highest_NQR_line_MHz": 12.3}, "Cu2": {"Vzz_1e21_V_per_m2": 5.77, "asymmetry": 0.0, "Vzz_axis": "along c", "isotope": "63Cu", "quadrupole_coupling_size_MHz": 30.7, "highest_NQR_line_MHz": 15.3}}}, "ground_state": {"method": "r²SCAN+rVV10", "program": "dft", "energy_above_hull_meV_per_atom": 12, "magnetic_order": "none"}, "notes_on_the_results": {"notes": ["By Löwdin's projections, Cu1's d orbitals hold 9.79 electrons, and dxy + dx²−y² − (dxz + dyz)/2 − dz² is −0.03, with z along the axis of Vzz; Cu2's d orbitals hold 9.78 electrons, and dxy + dx²−y² − (dxz + dyz)/2 − dz² is −0.01, with z along the axis of Vzz. These counts move charge from anions to cations, so they compare only between sites with like neighbours, and to about 0.03 electron. A positive imbalance makes Vzz more positive, but uneven p orbitals, which aren't counted, often outweigh it.", "At Sr, a coarser mesh of k-points may change the gradient by up to a quarter, or by 0.04 × 10²¹ V/m² where it is small.", "The remaining notes are on the crystal's structure and ground state.", "No moments are counted, by the atomic spheres and the net moment, but the run that gives the ground state's energy is spin-polarised, which the real crystal may not be. Its spin density's absolute value adds up to 0.10 μB per atom. Other results here may be for a state without spin."]}, "run_times": {"this_property": ["r²SCAN+rVV10 single point with electric field gradients, 2 runs (5 atoms): 8 s (1,800 k-points) and 18 s (3,600 k-points) on 16 vCPUs (Intel Xeon).", "r²SCAN+rVV10 single point (5 atoms, 882 k-points, spin-polarised): 36 s on 16 vCPUs (AMD EPYC).", "Together these used 17 vCPU-minutes."]}}